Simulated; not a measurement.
{"material": "amorphous Al₅₈La₃₆B₆ oxynitride with 39% N", "family": "silicate glasses and oxynitrides", "design": {"base": "Al", "second": "La", "second_percent": 36, "third": "B", "third_percent": 6, "fourth": null, "fourth_percent": 0, "nitrogen": 39}, "nominal_atomic_percent": {"Al": 25.72, "B": 2.66, "La": 15.96, "N": 21.71, "O": 33.95}, "method": "One cell of this glass, which learned potentials quenched from the melt and DFT then relaxed. One cell's values scatter about the glass's. Springs kept the hot anions from pairing. So fast a quench leaves more disorder than a real glass has, and the composition may really crystallise or unmix. VASP then calculated the cells in r²SCAN+rVV10 at one k-point, without spin. A cell counts as relaxed if no force is over 0.15 eV/Å. A learned potential proposes how the ions follow a strain or a field, and directions in which it slides are pinned. That can leave one cell's modulus a fifth too high. The moduli are Voigt's averages, an upper bound. Neighbours are counted within 1.32 times the cation's usual distance to its three nearest anions, and their means are over the cations. The mean bond length averages each kind of bond's median. The formation energy is from the elements' crystals and molecules, whose runs had their own cutoff and k-meshes, with no correction. The electrons' responses are plain r²SCAN's. The spectrum is of independent electrons on a finer mesh, with the empty bands raised by HSE06's shift. Tauc's line is fitted where α is 30,000 to 200,000 per cm, and no gap is given where it ends well below the cells' lowest transitions. The index is at 633 nm, from ε∞ in a finite field, with that spectrum's dispersion.", "check_against_measurements": {"summary": "Against measurements on dense films and bulk glasses of oxides and oxynitrides, this method's mean error, and its root-mean-square error in a change, were: density 1% low and 5% (45 cases); Young's modulus 18% low and 21% (29 cases); index 1% high and 3% (34 cases); dielectric constant κ 3% low and 37% (76 cases); Tauc gap 13% low and 23% (31 cases, and 1 with no value). Over amorphous materials of all sorts, they were 1% high and 2% for 50 bond lengths, and 1% high and 13% for 53 coordination numbers. No formation energy or thermal conductivity was compared.", "properties": {"density": {"bar": "met", "least_change_taken_as_resolved": "12%"}, "Young's modulus": {"bar": "missed, with an error in a change of 21% (23% among films), against a bar of 11% and 64% for predicting no change", "least_change_taken_as_resolved": "26%"}, "refractive index": {"bar": "missed, with an error in a change of 4.1% among films, against a bar of 3.5% and 19% for predicting no change", "least_change_taken_as_resolved": "7%"}, "dielectric constant κ": {"bar": "missed, with an error in a change of 37% (45% among films), against a bar of 15% and 90% for predicting no change", "least_change_taken_as_resolved": "57%"}, "Tauc gap": {"bar": "missed, with an error in a change of 23%, against a bar of 9% and 39% for predicting no change", "least_change_taken_as_resolved": "26%"}, "mean bond length": {"bar": "missed, with an error in a change of 2.7% among films, against a bar of 2% and 22% for predicting no change", "least_change_taken_as_resolved": "4%"}, "mean coordination number": {"bar": "missed, with an error in a change of 13% (15% among films), against a bar of 10% and 69% for predicting no change", "least_change_taken_as_resolved": "17%"}}}, "caution": "Some of these results are doubtful; see the notes after them.", "atoms_in_the_cell": {"Al": 25, "B": 3, "La": 16, "N": 22, "O": 33}, "density_g_per_cm3": 4.573, "youngs_modulus_gpa": 103.197, "mean_coordination": 4.909, "mean_bond_length_angstrom": 2.151, "formation_energy_ev_per_atom": -2.515, "bulk_modulus_gpa": 83.395, "shear_modulus_gpa": 39.883, "failures": [], "structure_from_the_learned_potential": {"cubic_cell_side_angstrom": 11.13, "positions_angstrom": {"Al": [[0.762, 8.044, 8.628], [7.51, 0.777, 7.326], [0.747, 2.288, 3.834], [8.212, 5.496, 4.619], [6.496, 7.548, 10.372], [1.148, 4.942, 9.301], [7.102, 7.673, 7.017], [1.339, 5.097, 1.497], [4.983, 0.867, 1.7], [4.198, 1.706, 4.461], [0.497, 5.205, 4.188], [5.186, 9.787, 7.797], [9.828, 0.958, 6.11], [1.371, 5.954, 7.033], [0.999, 8.011, 2.794], [7.052, 9.734, 1.106], [2.198, 7.788, 5.477], [2.451, 3.188, 6.784], [8.53, 2.601, 4.422], [10.743, 4.109, 6.221], [4.871, 1.333, 6.885], [1.253, 2.322, 8.918], [6.852, 4.773, 10.514], [2.502, 10.729, 3.721], [6.821, 3.018, 2.538]], "B": [[3.188, 9.895, 1.749], [6.866, 0.299, 4.901], [9.706, 1.486, 9.111]], "La": [[1.626, 10.627, 6.678], [10.845, 2.371, 0.652], [3.119, 10.9, 9.879], [6.363, 4.055, 7.167], [9.471, 7.366, 1.337], [8.925, 9.741, 9.278], [9.896, 7.951, 5.435], [3.516, 4.919, 4.218], [9.46, 10.859, 3.145], [9.039, 6.017, 8.712], [4.325, 6.668, 8.255], [2.798, 7.33, 0.101], [6.156, 6.21, 2.073], [6.827, 1.782, 10.331], [5.228, 9.064, 4.198], [3.744, 3.603, 10.834]], "N": [[2.753, 9.389, 4.936], [10.328, 2.511, 5.174], [11.037, 4.984, 7.895], [5.476, 0.537, 5.225], [2.312, 1.32, 4.33], [2.438, 3.731, 8.655], [7.984, 1.088, 5.512], [0.802, 7.778, 6.732], [10.054, 5.435, 5.035], [7.268, 3.958, 4.138], [0.869, 3.966, 2.865], [3.918, 0.011, 7.685], [3.95, 10.763, 2.558], [9.315, 0.844, 7.9], [6.471, 3.676, 0.832], [4.141, 2.933, 5.994], [1.935, 6.604, 9.041], [7.75, 6.337, 11.046], [6.275, 1.932, 7.946], [0.776, 6.851, 1.434], [7.556, 6.096, 6.26], [1.461, 4.446, 5.712]], "O": [[5.012, 6.811, 10.99], [3.138, 5.156, 1.45], [8.668, 8.448, 7.329], [5.103, 2.236, 2.91], [8.832, 9.643, 1.249], [4.658, 6.714, 3.778], [1.657, 1.625, 10.495], [1.386, 1.768, 7.258], [9.147, 1.043, 10.334], [5.601, 8.512, 6.57], [10.656, 2.459, 9.256], [3.515, 9.459, 0.532], [6.871, 10.405, 8.031], [10.579, 8.656, 3.259], [6.668, 7.158, 8.658], [8.189, 6.652, 3.236], [10.551, 10.619, 5.48], [6.56, 0.281, 1.212], [1.264, 9.713, 8.919], [7.268, 10.356, 4.119], [6.234, 8.53, 2.057], [0.89, 4.431, 11.007], [3.102, 6.449, 6.254], [7.881, 4.005, 9.267], [10.364, 7.835, 9.558], [4.492, 1.431, 0.077], [4.32, 8.787, 9.011], [0.069, 1.203, 2.546], [1.482, 6.82, 4.091], [8.34, 1.994, 2.725], [6.954, 9.224, 10.547], [5.342, 4.597, 9.409], [1.919, 9.511, 2.319]]}}, "structure_relaxed_by_dft": {"cubic_cell_side_angstrom": 11.099, "positions_angstrom": {"Al": [[0.742, 8.036, 8.618], [7.489, 0.766, 7.318], [0.743, 2.269, 3.851], [8.2, 5.487, 4.602], [6.432, 7.528, 10.33], [1.134, 4.933, 9.297], [7.061, 7.665, 6.985], [1.325, 5.066, 1.504], [4.985, 0.886, 1.692], [4.193, 1.694, 4.452], [0.476, 5.196, 4.189], [5.161, 9.74, 7.796], [9.795, 0.949, 6.1], [1.362, 5.943, 7.031], [1.006, 7.994, 2.774], [7.016, 9.71, 1.071], [2.166, 7.768, 5.454], [2.455, 3.199, 6.771], [8.532, 2.597, 4.413], [10.726, 4.088, 6.222], [4.849, 1.326, 6.88], [1.269, 2.324, 8.908], [6.851, 4.768, 10.479], [2.436, 10.728, 3.657], [6.817, 3.004, 2.538]], "B": [[3.25, 9.868, 1.716], [6.844, 0.285, 4.929], [9.692, 1.473, 9.099]], "La": [[1.62, 10.598, 6.655], [10.859, 2.318, 0.666], [3.106, 10.866, 9.87], [6.347, 4.029, 7.065], [9.472, 7.359, 1.27], [8.872, 9.71, 9.295], [9.857, 7.962, 5.397], [3.478, 4.893, 4.164], [9.381, 10.814, 3.103], [9.002, 6.005, 8.634], [4.289, 6.601, 8.237], [2.782, 7.344, 0.115], [6.161, 6.19, 2.08], [6.826, 1.803, 10.28], [5.179, 9.057, 4.191], [3.766, 3.62, 10.818]], "N": [[2.675, 9.372, 4.867], [10.308, 2.503, 5.181], [11.003, 4.966, 7.89], [5.451, 0.523, 5.219], [2.318, 1.333, 4.321], [2.438, 3.75, 8.634], [7.959, 1.105, 5.51], [0.785, 7.773, 6.73], [10.015, 5.416, 5.06], [7.261, 3.948, 4.136], [0.848, 3.946, 2.876], [3.904, 0.001, 7.683], [3.922, 10.778, 2.545], [9.287, 0.832, 7.895], [6.446, 3.693, 0.842], [4.137, 2.926, 5.974], [1.914, 6.597, 9.031], [7.721, 6.346, 10.998], [6.256, 1.936, 7.923], [0.778, 6.815, 1.42], [7.508, 6.098, 6.216], [1.452, 4.443, 5.712]], "O": [[4.973, 6.73, 10.957], [3.123, 5.117, 1.478], [8.637, 8.434, 7.303], [5.104, 2.236, 2.912], [8.806, 9.627, 1.145], [4.615, 6.71, 3.749], [1.68, 1.604, 10.472], [1.404, 1.77, 7.247], [9.141, 1.032, 10.332], [5.567, 8.504, 6.539], [10.648, 2.441, 9.247], [3.659, 9.428, 0.518], [6.834, 10.382, 8.028], [10.56, 8.673, 3.21], [6.628, 7.133, 8.62], [8.222, 6.619, 3.201], [10.515, 10.587, 5.451], [6.568, 0.291, 1.243], [1.224, 9.707, 8.922], [7.271, 10.269, 4.204], [6.234, 8.518, 2.064], [0.881, 4.387, 10.991], [3.073, 6.445, 6.242], [7.906, 3.978, 9.269], [10.314, 7.816, 9.553], [4.5, 1.431, 0.067], [4.292, 8.728, 8.992], [0.094, 1.147, 2.572], [1.443, 6.802, 4.081], [8.342, 1.99, 2.72], [6.856, 9.213, 10.495], [5.364, 4.566, 9.361], [1.97, 9.434, 2.228]]}}, "notes_on_the_results": {"known_limit": "Over the 6 cells of amorphous Al₅₈La₃₆B₆ oxynitride with 39% N, 4 of the 16 B atoms have only two neighbours. The learned potential's fast quench often leaves such atoms, so boron's coordination here, and the properties that depend on it, needn't be a real glass's. In the comparison with measurements, five of nine films with much La or Zr had a calculated κ of 1.6 to 1.8 times the measured one, though two of LaLuO₃ had a third too little. So a rise in κ that comes from adding either may not be real."}, "run_times": ["melt and quench on the learned potential PET-MAD-S 1.6 (with VASP's single points, to correct its pressure), 6 runs (97 to 99 atoms): 6,796 to 7,215 s each on 4 vCPUs (AMD EPYC).", "r²SCAN+rVV10 relaxation in VASP, 6 runs (97 to 99 atoms): 326 to 1,637 s each on 16 vCPUs (AMD EPYC, Intel Xeon).", "r²SCAN response to a field in VASP, 4 runs (97 atoms): 1,313 to 2,307 s each on 16 vCPUs (AMD EPYC, Intel Xeon).", "r²SCAN+rVV10 force constants in VASP, 4 runs (97 atoms): 756 to 905 s each on 16 vCPUs (AMD EPYC).", "r²SCAN+rVV10 elastic constants in VASP, 6 runs (97 to 99 atoms): 886 to 1,815 s each on 16 vCPUs (AMD EPYC).", "HSE06 levels in VASP, 4 runs (97 atoms): 156 to 326 s each on 16 vCPUs (AMD EPYC).", "r²SCAN optical spectrum in VASP, 4 runs (97 atoms): 703 to 1,294 s each on 16 vCPUs (AMD EPYC, Intel Xeon)."]}